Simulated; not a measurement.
{"formula": "Ga2O3", "space_group": "C2/m", "property": "an insulator's quasiparticle gap, as photoemission measures it", "method": {"name": "G₀W₀, starting from the crystal as relaxed in r²SCAN", "program": "dft", "settings": {"start": "HSE06"}, "as_run": ["G₀W₀ from HSE06, by the DFT code, on the structure that r²SCAN relaxed in the DFT code, with the screening's full dependence on frequency and without spin–orbit coupling or phonons."], "by_quantity": ["band gap, least direct gap: G₀W₀ from HSE06"], "in_general": "One step of many-body perturbation theory corrects a starting functional's band edges for screened exchange and correlation. Excitons, phonons and spin–orbit coupling, which usually lower absorption edges, are left out. Started from r²SCAN it averaged 0.1 eV above 24 simple solids' measured gaps, and started from HSE06 0.3, scattering by 0.2. From r²SCAN, shallow filled d levels left gaps too narrow, by 1.4 eV in CuCl and 0.5 in ZnO, probably partly because our basis is incomplete. The DFT code calculates the quasiparticle levels. Our own scripts extrapolate them in plane waves and k-points, interpolate the corrections onto the crystal's denser bands, and for heavy atoms may estimate spin–orbit coupling from its effect in r²SCAN."}, "notes": ["G₀W₀ from HSE06, by the DFT code, on the structure that r²SCAN relaxed in the DFT code, with the screening's full dependence on frequency and without spin–orbit coupling or phonons."], "caution": "Some of these results are doubtful; see the notes after them.", "values": {"band_gap_by_G₀W₀_from_HSE06_in_eV": 5.41, "least_direct_gap_by_G₀W₀_from_HSE06_in_eV": 5.43, "excess_of_the_least_direct_gap_over_the_band_gap_by_G₀W₀_from_HSE06_in_eV": 0.03}, "structure": {"cell": {"a": 12.257, "b": 3.039, "c": 5.808, "beta": 103.8}, "sites": [["Ga", "4i", 0.0905, 0, 0.2948], ["Ga", "4i", 0.3413, 0, 0.1855], ["O", "4i", 0.1642, 0, 0.6091], ["O", "4i", 0.1733, 0, 0.0635], ["O", "4i", 0.4963, 0, 0.7562]], "relaxed_in": "r²SCAN", "starting_structure": "a measured one from the Crystallography Open Database"}, "notes_on_the_results": {"notes": ["Band gap by G₀W₀: 5.41 eV, indirect, from a point near k = (1, 0.1, −0.5) to Γ. The least direct gap is 5.43 eV, at Γ. Other k-points, in another valley or along a flat band, lie so near an edge in energy that whether the gap is direct is too close to tell. Taken at face value, the valence band is 0.03 eV lower at Γ than at a point near k = (1, 0.1, −0.5). Here k is in the reciprocal axes of the conventional cell.", "In HSE06, G₀W₀'s two edge states lie 4.18 eV apart. With bare exact exchange in place of HSE06's exchange and correlation they would lie 13.0 eV apart, so screening takes back 7.6 eV. The quasiparticles' weights Z are 0.80 at the top and 0.86 at the bottom.", "Convergence: 72 k-points, with the screening and the empty bands cut off at 100 eV, give an unconverged 5.00 eV. Extrapolating the mesh, from 30 and 72 points, changes that by −0.01 eV. Extrapolating the basis, by runs with harder PAW files and cutoffs of up to 260 eV on a coarser mesh, from r²SCAN, and by a remainder that is fitted to higher cutoffs in small cells, changes it by +0.42 eV. An edge lies between the mesh's points, where the correction is interpolated. The numerical error is about ±0.08 eV, mostly from the basis.", "Spin–orbit coupling changes r²SCAN's gap by under 0.02 eV."], "on_the_method": {"caveats": ["An edge lies between the mesh's points, where the correction is interpolated. The numerical error is about ±0.08 eV, mostly from the basis."], "uncertainty_of_the_calculation": {"band gap": "0.08 eV"}}}, "run_times": {"this_calculation": ["G₀W₀@HSE06 quasiparticle energies with their ground state (10 atoms, 30 k-points, 283 bands, 100 eV screening cutoff): 12 min on 4 vCPUs (Intel Xeon).", "G₀W₀@HSE06 quasiparticle energies with their ground state (10 atoms, 72 k-points, 283 bands, 100 eV screening cutoff): 7.5 min on 16 vCPUs (Intel Xeon).", "G₀W₀@r²SCAN quasiparticle energies with their ground state, 4 runs (10 atoms, 6 k-points): from 10 s (283 bands, 100 eV screening cutoff) to 3.0 min (1,060 bands, 260 eV screening cutoff) on 4 vCPUs, summing to 7.0 min.", "r²SCAN single point with band energies, 2 runs (10 atoms, 96 k-points): 8 s (bands at 28 k-points) and 12 s (bands at 1 k-point) on 4 vCPUs (Intel Xeon).", "r²SCAN+SOC single point with band energies (10 atoms, 96 k-points, with a search for the band edges over many further k-points): 81 s on 16 vCPUs (Intel Xeon).", "Together these used 3.6 vCPU-hours."]}}